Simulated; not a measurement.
{"formula": "Er3CuSnS7", "space_group": "P6_3", "property": "piezoelectric response", "method": {"name": "r²SCAN, from the Berry phases and stresses of strained cells, the Born charges and the vibrations at Γ, at 0 K", "program": "our DFT code", "known_error": "In our tests of r²SCAN on three crystals like wurtzite, d₃₃ was 2 to 20% from the measured one, and a soft crystal's coefficients, or those whose electrons' and atoms' parts largely cancel, can be much further off; none of those tests used our PAW files with 4f in the core."}, "notes": ["The coefficients are the independent ones of one domain, in Voigt's notation, with x along a and y in the plane of a and b. e is for a held strain, and d for a free crystal. Both change sign in the inverted crystal.", "The values leave out spin–orbit coupling.", "The remaining notes are on the crystal's structure and ground state.", "Er is calculated as trivalent, with its 4f electrons held in the core, so their moment and levels are left out. Its PAW file is pslibrary's, regenerated with an added f projector that was set by agreement with VASP.", "r²SCAN puts Cu's and Ag's filled d levels too high, so such a compound's gap is typically 0.6 to 1.1 eV too narrow, and can close.", "The ground state's values with spin–orbit coupling are our DFT code's without it, plus the changes that VASP finds in r²SCAN, since our DFT code can't add it with our PAW files that hold 4f electrons in the core."], "values": {"largest_longitudinal_e_C_per_m2": 0.73, "largest_longitudinal_d_pC_per_N": 12.6, "largest_shear_d_pC_per_N": 14.1, "size_of_hydrostatic_d_pC_per_N": 4.7, "largest_longitudinal_g_mV_m_per_N": 89.5, "largest_thickness_coupling_k2_percent": 4.4, "largest_shear_thickness_coupling_k2_percent": 3.6, "largest_clamped_film_e31f_C_per_m2": 0.47, "largest_harvesting_figure_GPa": 1.6, "e_C_per_m2": {"e14": 0.1, "e15": 0.19, "e31": 0.03, "e33": -0.73}, "d_pC_per_N": {"d14": 3.2, "d15": 6.1, "d31": 4.0, "d33": -12.6}, "elastic_constants_GPa": {"C11": 119, "C12": 44.8, "C13": 48.9, "C33": 88.8, "C44": 31.3}}, "structure": {"cell": {"a": 9.634, "c": 6.234}, "sites": [["Er", "6c", 0.1553, 0.3604, 0], ["Cu", "2a", 0, 0, 0.1217], ["Sn", "2b", "1/3", "2/3", 0.4358], ["S", "2b", "1/3", "2/3", 0.8182], ["S", "6c", 0.0817, 0.5592, 0.2521], ["S", "6c", 0.1191, 0.2628, 0.5859]], "relaxed_in": "r²SCAN", "starting_structure": "a calculated one from the Materials Project"}, "ground_state": {"method": "r²SCAN", "program": "our DFT code", "energy_above_hull_meV_per_atom": 31, "magnetic_order_without_4f_moments": "none"}, "notes_on_the_results": {"notes": ["The longitudinal e is largest in size along c, at −0.73 C/m². Of that, +0.06 comes from the electrons with the atoms held, and −0.79 from the atoms' shifts, to which the vibration at 198 cm⁻¹ (76% S and 12% Er, by kinetic energy) gives −0.61.", "A plate's most nearly longitudinal thickness vibration has a coupling k² of up to 4.4%, with the plate's normal along c. Along it, the static permittivity with the cell held is 14.8, and the stiffness against stretching is 89 GPa. A shear thickness vibration's k² is up to 3.6%, with the normal along any direction 30° from c. Its motion is along (x, y, z) = (0.81, −0.03, −0.59) if the normal lies between x and z, with an e of 0.37 C/m² in size and a stiffness at zero field of 27.5 GPa. The static permittivity along that normal is 15.1.", "In a film that its substrate holds in the plane, the transverse coefficient e₃₁,f, which is the charge on its faces for a stretch in the plane, is up to 0.47 C/m² in size, with the film's normal along any direction 57° from c. With that normal, e₃₁,f is −0.47 C/m² for a stretch along (x, y, z) = (−0.54, −0.15, 0.83) if the normal lies between x and z, against +0.03 for one across that. Of the −0.47, +0.04 comes from the electrons with the atoms held, and −0.51 from the atoms' shifts. The harvesting figure e₃₁,f²/ε is up to 1.6 GPa, with the normal along any direction 57° from c, where the film's relative permittivity is 15.7.", "In size, the largest longitudinal d is 12.6 pC/N, along c. The largest voltage coefficient g of a plate with electrodes on its faces, which is d over the free crystal's permittivity, both along its normal, is 89.5 mV m/N, along c. The largest shear coefficient of any cut is 14.1 pC/N in size, with the field along any direction 33° from c, and the shear in a plane that contains the field. The hydrostatic coefficient, which is the polarisation that an equal pressure on all sides gives, is 4.7 pC/N in size. For a field along the polar axis, in whichever sense gives the larger result, the least of the three principal strain coefficients is −4.0 pC/N."]}, "run_times": {"this_property": ["Our DFT code, r²SCAN DFPT Γ-point phonons, permittivity and Born charges with their ground state (24 atoms, 45 k-points, 288-point k-mesh for the field's response in a reduced basis): 19 min on 16 vCPUs (AMD EPYC).", "Our DFT code, r²SCAN single point with Berry-phase polarisation, 3 runs (24 atoms, 96 k-points): 49 to 51 s each on 4 vCPUs (Intel Xeon), summing to 2.5 min.", "Our DFT code, r²SCAN single point with Berry-phase polarisation, 2 runs (24 atoms, 96 k-points): 27 to 34 s each on 16 vCPUs (AMD EPYC).", "Together these used 5.4 vCPU-hours."]}}